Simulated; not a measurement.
{"formula": "VPdAl2", "space_group": "P4/mmm", "property": "Bader charges", "method": {"name": "r²SCAN, with Bader's analysis of the density", "program": "our DFT code", "known_error": "In our tests on over 100 crystals, our DFT code's and VASP's mean charges of an element differed by 0.01 e in the median, and by about 0.3 e at most, in perchlorates, where our DFT code's match a calculation with all the electrons."}, "notes": ["A Bader charge is not an oxidation state: in a salt it's usually smaller, and in an alloy it also counts how the atoms share the space.", "Our own script averages the atoms' charges, and gives any maximum of the density on a bond between two like atoms of a non-metal or metalloid to those atoms.", "Electrons between the atoms, as in an electride, count as an atom's unless the density has a maximum there.", "The remaining notes are on the crystal's structure and ground state.", "r²SCAN can give a metal moments that are too large, or that the real one lacks, and can choose the wrong order."], "structure": {"cell": {"a": 2.797, "c": 7.397}, "sites": [["V", "1a", 0, 0, 0], ["Pd", "1b", 0, 0, 0.5], ["Al", "2h", 0.5, 0.5, 0.2621]], "relaxed_in": "r²SCAN", "starting_structure": "a calculated one from the Alexandria database"}, "values": {"mean_charges_e": {"V": 0.25, "Pd": -1.74, "Al": 0.74}, "mean_basin_volumes_Å3": {"V": 14.2, "Pd": 21.0, "Al": 11.4}}, "ground_state": {"method": "r²SCAN", "program": "our DFT code", "energy_above_hull_meV_per_atom": 61, "magnetic_order": "antiferromagnetic"}, "run_times": {"this_property": ["Our DFT code, r²SCAN single point with Bader charges (8 atoms, 810 k-points, spin-polarised): 36 s on 4 vCPUs (AMD EPYC)."]}}